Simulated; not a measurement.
{"formula": "Na2MnZr2S6", "space_group": "C2/m", "property": "effective masses", "method": {"name": "r²SCAN without spin–orbit coupling or phonons, as the bare bands' conductivity masses, averaged over each edge's carriers at 300 K", "program": "The DFT code and BoltzTraP2 26.3.1", "known_error": "We have no test on magnets or on bands as narrow as its holes', whose masses depend strongly on the functional, and whose real carriers often hop as small polarons."}, "notes": ["A carrier's mass is the harmonic mean over directions.", "The distance to the next band is the least at one k-point, among the states within 0.1 eV of the edge.", "The masses are averaged over magnetic domains.", "The moments are held in their order, which a real crystal may have lost at 300 K. Another order, even of nearly the same energy, can halve or double a heavy mass.", "The remaining notes are on the crystal's structure and ground state.", "r²SCAN can choose the wrong magnetic order, or give one to a crystal that really has none."], "caution": "Some of these results are doubtful; see the notes after them.", "values": {"electron_mass_mₑ": 1.0, "electron_masses_by_direction_mₑ": {"along b": 0.68, "at 18° from the normal to the bc plane": 0.96, "at 18° from c": 2.4}, "electron_density_of_states_mass_mₑ": 1.7, "effective_density_of_conduction_states_at_300_K_per_cm3": 5.7e+19, "distance_to_the_next_conduction_band_of_its_spin_eV": 0.0, "hole_mass_mₑ": 4.7, "hole_masses_by_direction_mₑ": {"along b": 2.8, "normal to the bc plane": 4.7, "along c": 16}, "hole_density_of_states_mass_mₑ": 6.0, "effective_density_of_valence_states_at_300_K_per_cm3": 3.6e+20, "distance_to_the_next_valence_band_of_its_spin_eV": 0.06}, "structure": {"cell": {"a": 6.418, "b": 11.214, "c": 7.015, "beta": 107.5}, "sites": [["Na", "4g", 0, 0.1642, 0], ["Mn", "2c", 0, 0, 0.5], ["Zr", "4h", 0, 0.3337, 0.5], ["S", "4i", 0.2647, 0, 0.2865], ["S", "8j", 0.2398, 0.1705, 0.7157]], "relaxed_in": "r²SCAN", "starting_structure": "a calculated one from the Alexandria database"}, "ground_state": {"method": "r²SCAN", "program": "dft", "energy_above_hull_meV_per_atom": 1, "magnetic_order": "antiferromagnetic"}, "notes_on_the_results": {"notes": ["The gap of these bands, 1.21 eV, is well under HSE06's, 2.01, so their edges may be other states than the real ones, or have other shapes.", "The magnetic cell is twice as large as the crystal's primitive cell. That folds the bands, so the next band can be the same one, brought from another wavevector.", "The remaining notes are on the crystal's structure and ground state.", "Without a U, the gap in r²SCAN of a compound with moments on an open d shell can be several times too narrow."]}, "run_times": {"this_property": ["r²SCAN single point with band energies, 5 runs (22 atoms, 90 k-points, spin-polarised): from 45 s to 2.5 min (both of those: bands at 320 k-points) on 16 vCPUs, summing to 7.2 min.", "BoltzTraP2, band interpolation and Boltzmann transport (22 atoms, 12 bands, 599 irreducible k-points): 7 s on 4 vCPUs (AMD EPYC).", "Together these used 1.9 vCPU-hours."]}}